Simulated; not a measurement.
{"title": "Sn (second layer) + Si (top layer) → Sn (top layer) + Si (second layer), on Cl-covered Si(001)-2×1, strained by +3.0% in its plane", "sort": "direct exchange between the top two layers", "process": "epitaxy on Si from the vapour, or its doping, pretreatment or contamination", "equation": "Sn (second layer) + Si (top layer) → Sn (top layer) + Si (second layer)", "surface": "Cl-covered Si(001)-2×1, strained by +3.0% in its plane: rows of dimers, eight to a cell. Each dangling bond bears Cl.", "series": [{"series": "direct exchange between the top two layers, as the cover changes (dopant: Sn; crystal: Si; face: (001)-2×1; strain: strained by +3.0% in its plane)", "what_changes": "the cover", "here": "Cl"}, {"series": "direct exchange between the top two layers, as the dopant changes (crystal: Si; face: (001)-2×1; cover: Cl; strain: strained by +3.0% in its plane)", "what_changes": "the dopant", "here": "Sn"}, {"series": "direct exchange between the top two layers, as the strain changes (dopant: Sn; crystal: Si; face: (001)-2×1; cover: Cl)", "what_changes": "the strain", "here": "strained by +3.0% in its plane"}], "method": {"slab": "The slab has 7 atomic layers, and was built, before its strain, at the bulk's r²SCAN+rVV10 lattice constants. Its lowest two layers are held, as is the underside's ending of H. The top's reconstruction and cover were chosen, and weren't tested against others. For this record DFT relaxed all but the 64 held atoms of the slab's 160 (SnSi₁₁₁H₃₂Cl₁₆), in a periodic cell of 15.84 by 15.84 Å at 90° (2.51 nm²) that is 25 Å high.", "dft": "Plane-wave PAW DFT in our DFT code, with a cutoff of 510 eV (around which the plane waves fade out), the single k-point (0.25, 0.25), Gaussian smearing of 0.02 eV and a dipole correction. Structures were converged on r²SCAN+rVV10's own forces, to 0.03 eV/Å unless a doubt says otherwise, by our optimiser, in which a learned potential only chooses the next point. Each energy is then a single point with a search for lower electronic states, magnetic ones included. The values in HSE06-D3(BJ), rev-vdW-DF2 and RPBE are such single points on r²SCAN+rVV10's structures, and not those methods' own minima or saddles. RPBE has no dispersion term, so can put a state that dispersion binds, as it does a large adsorbed molecule, far too high.", "search": "Paths were searched with the potential PET-MAD (PET-MAD-S 1.6, learned from r²SCAN without spin), with D3(BJ) added. It relaxed 32 chains of images to 2 given ends, and found 32 paths, repeats included. 4 of the lowest paths were then tried in DFT. The record gives one that runs downhill from the gas if there is one, and otherwise the lowest, preferring those without side reactions. Each saddle has a negative curvature in DFT, and was followed down on both sides. A lower path, or another reaction altogether, may exist.", "zero_point_terms": "They are harmonic, from the vibrations of 8 atoms at and around the reacting bonds, with all the others held. Each is for r²SCAN+rVV10's own states, and needn't suit a method whose value is between others.", "warnings": "The optimiser's points go through the program's interface for dynamics, which can warn of a trajectory's energy whenever the search jumps to an unrelated structure. A real change of electronic state at a given structure shows against its single point, and is then listed as a doubt."}, "known_errors": ["This sort of step hasn't been checked against measurements. Where 17 of our saddles' energies from the gas were set against experiments, mostly for small molecules on silicon and metals, r²SCAN+rVV10 was off by 0.38 eV on average (70% of their mean size), and too low in 16. On the same structures the error was 0.30 eV (55%) in rev-vdW-DF2, 0.28 eV (51%) in RPBE.", "In 94 random steps of this kind, a second search with two to four times the tries found a path more than 0.1 eV lower, or one with no barrier, in 6, where barriers averaged 1.0 eV. Six slower ones hadn't ended, and neither search can find a mechanism that wasn't among its routes.", "On our structures, mostly of non-metals, VASP's single points repeated 133 of r²SCAN+rVV10's barriers to 0.008 eV on average (1% of their mean size), and 159 reaction energies to 0.012 eV (1%). A finer k-mesh moved such values by under 0.01 eV on average (under 1%), and by 0.17 eV at most.", "Energies are electronic ones, extrapolated to no smearing, with no zero-point, thermal or entropy terms and no spin–orbit coupling. They hold for this slab and coverage, and the slab's size wasn't varied for this case."], "reacting_bonds": {"site_and_mechanism": "the two bonded atoms swap places directly, with no adatom or vacancy to help"}, "outcome": "Three saddles were found on the path.", "values": [{"quantity": "barrier", "definition": "The energy of saddle 2 less that of the surface before the step. It's the path's largest rise from a minimum to a later saddle.", "eV": {"r²SCAN+rVV10": 3.35, "HSE06-D3(BJ)": 3.49, "rev-vdW-DF2": 3.02, "RPBE": 3.07}, "agreement": "The slab's 3 methods with dispersion span 0.47 eV, or 14% of r²SCAN+rVV10's value.", "zero_point_term_to_add_eV": {"r²SCAN+rVV10": -0.04}}, {"quantity": "reverse barrier", "definition": "The energy of saddle 2 less that of the path's end. It's the largest such rise on the way back from the path's end.", "eV": {"r²SCAN+rVV10": 3.25, "HSE06-D3(BJ)": 3.36, "rev-vdW-DF2": 2.94, "RPBE": 3.05}, "agreement": "The slab's 3 methods with dispersion span 0.42 eV, or 13% of r²SCAN+rVV10's value.", "zero_point_term_to_add_eV": {"r²SCAN+rVV10": -0.04}}, {"quantity": "reaction energy", "definition": "The energy of the path's end less that of the surface before the step. It's negative where the step releases energy. The product is the minimum in which this path ends, and may not be the lowest.", "eV": {"r²SCAN+rVV10": 0.1, "HSE06-D3(BJ)": 0.13, "rev-vdW-DF2": 0.09, "RPBE": 0.02}, "agreement": "The slab's 3 methods with dispersion agree on the sign, and span 0.04 eV.", "zero_point_term_to_add_eV": {"r²SCAN+rVV10": -0.01}}], "rate_constants": {"about": "log₁₀ of rates in s⁻¹ over one saddle at one site, by harmonic transition-state theory. Each takes its method's energies, and r²SCAN+rVV10's quantum vibrations of the atoms that the zero-point terms cover, with those under 50 cm⁻¹ raised to that. The spread is that of the methods with dispersion. It isn't the whole error, since tunnelling, other paths, anharmonic motion and the other atoms' entropy are left out. None is given where a barrier is too low for the theory, or from a molecule that the method binds by under 3kT. They haven't been checked against measurements, and aren't rates of growth or etching.", "tables": [{"of": "From the surface before the step over saddle 2.", "rates": [{"celsius": 400, "log10_per_second": {"r²SCAN+rVV10": -11.6, "HSE06-D3(BJ)": -12.5, "rev-vdW-DF2": -9.1, "RPBE": -9.4}, "spread_in_decades": 3.4}, {"celsius": 600, "log10_per_second": {"r²SCAN+rVV10": -5.8, "HSE06-D3(BJ)": -6.6, "rev-vdW-DF2": -3.9, "RPBE": -4.2}, "spread_in_decades": 2.7}, {"celsius": 800, "log10_per_second": {"r²SCAN+rVV10": -2.2, "HSE06-D3(BJ)": -2.8, "rev-vdW-DF2": -0.7, "RPBE": -0.9}, "spread_in_decades": 2.1}, {"celsius": 1000, "log10_per_second": {"r²SCAN+rVV10": 0.3, "HSE06-D3(BJ)": -0.3, "rev-vdW-DF2": 1.6, "RPBE": 1.4}, "spread_in_decades": 1.9}]}, {"of": "Backwards from the path's end over saddle 2.", "rates": [{"celsius": 400, "log10_per_second": {"r²SCAN+rVV10": -11.1, "HSE06-D3(BJ)": -11.9, "rev-vdW-DF2": -8.8, "RPBE": -9.6}, "spread_in_decades": 3.1}, {"celsius": 600, "log10_per_second": {"r²SCAN+rVV10": -5.5, "HSE06-D3(BJ)": -6.2, "rev-vdW-DF2": -3.7, "RPBE": -4.4}, "spread_in_decades": 2.5}, {"celsius": 800, "log10_per_second": {"r²SCAN+rVV10": -2.1, "HSE06-D3(BJ)": -2.6, "rev-vdW-DF2": -0.6, "RPBE": -1.1}, "spread_in_decades": 2.0}, {"celsius": 1000, "log10_per_second": {"r²SCAN+rVV10": 0.3, "HSE06-D3(BJ)": -0.1, "rev-vdW-DF2": 1.6, "RPBE": 1.1}, "spread_in_decades": 1.7}]}]}, "notes": ["HSE06-D3(BJ)'s values are less sure, since the program warned of saddle 3 (dispersion reference change)."], "states": {"about": "All of these are r²SCAN+rVV10's, unless a key names another method. An atom's number is its place in the cell, and a bonded neighbour is any atom within about 1.3 times the sum of the covalent radii, which at a saddle can be a mere contact. Energies count from the surface before the step, with any arriving gas far away. An imaginary wavenumber is from DFT's curvature along a direction that the optimiser's model gave, so its size is a lower limit. Bader's charges are left out where their basins were doubtful, and on a slab with covalent bonds between like atoms, where their signs can mislead. Löwdin's are on another scale, and are too positive by the electrons that their orbitals miss, as their mean shows. A slab's gap and edges are those of the whole thin slab at its k-points, surface states and underside included, so they aren't the material's own. Those points omit Γ, so they can overstate even the slab's gap, and serve only to compare states. The dipole is the whole cell's, and is positive where its positive end is on top.", "in_order": [{"state": "the surface before the step", "is": "a minimum", "energy_eV": 0.0, "bonded_neighbours_Å": {"Si11": "Cl159 2.06, Si27 2.37, Si12 2.43, Sn23 2.59", "Sn23": "Si11 2.59, Si7 2.59, Si38 2.59, Si39 2.60"}, "loewdin_charges_e": {"Si11": 0.33, "Sn23": 0.14, "mean of all atoms": 0.04}, "gap_eV": {"r²SCAN+rVV10": 1.51, "HSE06-D3(BJ)": 1.97}, "band_edges_from_the_vacuum_eV": {"r²SCAN+rVV10": {"highest_filled": -6.37, "lowest_empty": -4.86}, "HSE06-D3(BJ)": {"highest_filled": -6.71, "lowest_empty": -4.73}}, "dipole_e_Å": -1.29}, {"state": "the path's start", "is": "a minimum", "energy_eV": 0.0}, {"state": "saddle 1", "is": "a saddle", "energy_eV": 3.05, "imaginary_wavenumber_per_cm": 218, "bonded_neighbours_Å": {"Si11": "Cl159 2.02, Si12 2.41, Sn23 2.44", "Sn23": "Si11 2.44, Si38 2.58, Si39 2.63, Si7 3.06"}, "loewdin_charges_e": {"Si11": 0.46, "Sn23": 0.25, "mean of all atoms": 0.04}, "gap_eV": {"r²SCAN+rVV10": 0.42, "HSE06-D3(BJ)": 0.74}, "dipole_e_Å": -1.2, "other_bonds_since_the_reactants": "Si11–Si27 parted"}, {"state": "intermediate 1", "is": "a minimum", "energy_eV": 2.1, "other_bonds_since_the_reactants": "Si7–Si11 and Sn23–Si27 formed, and Si7–Sn23 and Si11–Si27 parted"}, {"state": "saddle 2", "is": "a saddle", "energy_eV": 3.35, "imaginary_wavenumber_per_cm": 176, "bonded_neighbours_Å": {"Si11": "Si7 2.38, Si12 2.42, Si39 2.62, Cl159 2.41, Sn23 2.42", "Sn23": "Si11 2.42, Si27 2.64, Si38 2.70, Cl159 2.83"}, "loewdin_charges_e": {"Si11": 0.16, "Sn23": 0.45, "mean of all atoms": 0.04}, "gap_eV": {"r²SCAN+rVV10": 0.78, "HSE06-D3(BJ)": 1.15}, "dipole_e_Å": -1.36, "other_bonds_since_the_reactants": "Si7–Si11, Si11–Si39, Sn23–Si27 and Sn23–Cl159 formed, and Si7–Sn23, Si11–Si27 and Sn23–Si39 parted"}, {"state": "intermediate 2", "is": "a minimum", "energy_eV": 2.32, "other_bonds_since_the_reactants": "Si7–Si11, Si11–Si39, Sn23–Si27 and Sn23–Cl159 formed, and Si7–Sn23, Si11–Si27, Si11–Cl159 and Sn23–Si39 parted"}, {"state": "saddle 3", "is": "a saddle", "energy_eV": 3.13, "imaginary_wavenumber_per_cm": 71, "bonded_neighbours_Å": {"Si11": "Si39 2.32, Si7 2.40, Si12 2.59, Sn23 2.83", "Sn23": "Cl159 2.39, Si27 2.72, Si11 2.83, Si38 3.06"}, "loewdin_charges_e": {"Si11": -0.04, "Sn23": 0.36, "mean of all atoms": 0.04}, "gap_eV": {"r²SCAN+rVV10": 0.55, "HSE06-D3(BJ)": 0.83}, "dipole_e_Å": -1.43, "other_bonds_since_the_reactants": "Si7–Si11, Si11–Si39, Sn23–Si27 and Sn23–Cl159 formed, and Si7–Sn23, Si11–Si27, Si11–Cl159 and Sn23–Si39 parted"}, {"state": "the path's end", "is": "a minimum", "energy_eV": 0.1, "bonded_neighbours_Å": {"Si11": "Si7 2.36, Si39 2.38, Si38 2.40, Sn23 2.60", "Sn23": "Cl159 2.34, Si27 2.60, Si11 2.60, Si12 2.65"}, "loewdin_charges_e": {"Si11": -0.06, "Sn23": 0.51, "mean of all atoms": 0.04}, "gap_eV": {"r²SCAN+rVV10": 1.51, "HSE06-D3(BJ)": 1.97}, "dipole_e_Å": -1.4, "other_bonds_since_the_reactants": "Si7–Si11, Si11–Si38, Si11–Si39, Si12–Sn23, Sn23–Si27 and Sn23–Cl159 formed, and Si7–Sn23, Si11–Si12, Si11–Si27, Si11–Cl159, Sn23–Si38 and Sn23–Si39 parted"}]}, "structures": {"about": "Positions in Å of the reacting groups and the atoms that hold them, with the vacuum along +z. The slab is periodic in its plane, so two bonded atoms may be printed a cell apart. The minima and saddles are r²SCAN+rVV10's.", "the path's start": "Si7 8.77 3.78 14.94; Si11 8.77 8.10 14.94; Si12 11.19 7.95 14.80; Sn23 7.95 5.94 13.79; Si27 8.05 9.94 13.63; Si38 5.80 5.94 12.34; Si39 9.95 5.94 12.12; Cl159 8.22 8.21 16.93", "saddle 1": "Si7 8.98 3.95 15.04; Si11 9.31 6.83 15.56; Si12 11.45 7.70 14.88; Sn23 7.88 6.43 13.62; Si27 7.95 9.79 13.66; Si38 5.72 5.98 12.28; Si39 10.00 5.96 12.15; Cl159 8.72 7.20 17.46", "saddle 2": "Si7 9.20 3.89 15.10; Si11 9.28 6.26 14.81; Si12 11.35 7.51 14.84; Sn23 7.31 7.46 14.08; Si27 7.82 9.99 13.48; Si38 5.75 6.12 12.35; Si39 10.00 5.87 12.32; Cl159 8.13 7.07 16.76", "saddle 3": "Si7 8.93 4.02 14.87; Si11 8.77 6.24 13.95; Si12 10.90 7.54 14.64; Sn23 6.66 7.90 14.83; Si27 7.89 9.96 13.57; Si38 5.89 6.08 12.49; Si39 10.07 5.89 12.06; Cl159 7.60 7.44 16.98", "the path's end": "Si7 8.68 3.90 14.77; Si11 7.99 5.82 13.59; Si12 11.32 7.92 14.84; Sn23 8.67 7.92 14.97; Si27 7.99 10.01 13.59; Si38 5.92 5.92 12.38; Si39 9.89 5.94 12.15; Cl159 7.90 7.92 17.18"}, "run_times": ["r²SCAN+rVV10 relaxation in our DFT code, with the learned potential PET-MAD choosing the steps, 4 runs (160 atoms): 94 to 143 s each on 16 vCPUs (AMD EPYC, Intel Xeon).", "r²SCAN+rVV10 single point in our DFT code, with a search for lower electronic states, 11 runs (160 atoms): 138 to 243 s each on 16 vCPUs (AMD EPYC, Intel Xeon).", "search for the step's paths with the learned potential PET-MAD and D3(BJ) (160 atoms): 4,259 s on 16 vCPUs (Intel Xeon).", "r²SCAN+rVV10 search for saddles and their ends in our DFT code, with the learned potential PET-MAD choosing the steps (160 atoms): 2,362 s on 16 vCPUs (AMD EPYC).", "rev-vdW-DF2 single point in our DFT code, with a search for lower electronic states (160 atoms): 123 s on 16 vCPUs (AMD EPYC).", "RPBE single point in our DFT code, with a search for lower electronic states (160 atoms): 82 s on 16 vCPUs (AMD EPYC).", "HSE06-D3(BJ) single point in our DFT code, with a search for lower electronic states (160 atoms): 21 s on one H200.", "rev-vdW-DF2 single points on 4 structures in our DFT code, with a search for lower electronic states (160 atoms): 449 s on 16 vCPUs (AMD EPYC).", "RPBE single points on 4 structures in our DFT code, with a search for lower electronic states (160 atoms): 367 s on 16 vCPUs (AMD EPYC).", "HSE06-D3(BJ) single points on 4 structures in our DFT code, with a search for lower electronic states (160 atoms): 81 s on one H200.", "r²SCAN+rVV10 force constants by finite differences in our DFT code, 5 runs (160 atoms): 594 to 840 s each on 16 vCPUs (AMD EPYC)."]}